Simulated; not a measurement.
{"formula": "ZnNiTiO4", "space_group": "Imma", "property": "orbital make-up of the electronic states", "method": {"name": "r²SCAN+U (U = 2.4 eV on Ni and 1.4 eV on Ti), with Löwdin's projections of the states", "program": "our DFT code", "known_error": "In our tests on eleven compounds of Cr to Ni, VASP's U, which acts on other orbitals than our DFT code's, gave the d states 1 to 9 points more of the valence edge, in one made the lowest empty state another band's, and moved the d states' centre up by up to 0.4 eV and the anion's p down by up to 0.6 in the five where those were compared, while another choice of orbitals often changes a share by 10 to 60% of itself."}, "notes": ["Our DFT code projects the states on free atoms' orbitals, made orthogonal by Löwdin's method, and our own script averages over energy, so counts and shares are approximate.", "A shell's centre is the mean energy of the middle 80% of its filled states, over all its element's atoms, and its marks are the means around their 10% and 90% points. Its count includes its share of the bonds, so a formally empty shell has one too.", "What a shell has below the lowest energy that is counted, as in the 2s bands of N, O and F, is left out, so its count can be short.", "In our tests against measurement (in arXiv:1505.05245 and arXiv:2007.11150), r²SCAN put the d states of Zn and Cd 1.6 to 3.2 eV too high.", "Energies are from the valence-band top, and states are counted down to −12 eV, or −17 for Zn 3d. A shell may have gaps between its marks, so its centre is a mean and needn't be a level. Weight in a distant band can pull a mark far out, and the centre too.", "The U lowers the filled states of the shell that it acts on and raises the empty ones, so these figures depend on its size.", "The shares of the highest filled and the lowest empty state are means over any states that are degenerate with them. Those within 0.3 eV can differ, since a flatter band nearby can outweigh that state.", "The rest of the states lies in shells that aren't named, such as most elements' outer s, or in no orbital, as between the atoms. Most metals' empty p shells aren't projected on, so their neighbours' counts and shares take in part of that weight.", "The remaining notes are on the crystal's structure and ground state.", "In our tests on oxides of divalent Mn or Ni, the gap in r²SCAN with a U was mostly too narrow, by up to 1.8 eV.", "r²SCAN+U can choose the wrong magnetic order, or give one to a crystal that really has none."], "values": {"filled_shells": {"Zn 3d": {"electrons_per_atom": 9.9, "centre_eV": -5.01, "lower_mark_eV": -6.0, "upper_mark_eV": -2.8}, "Ni 3d": {"electrons_per_atom": 8.2, "centre_eV": -2.63, "lower_mark_eV": -5.4, "upper_mark_eV": -0.8}, "Ti 3d": {"electrons_per_atom": 1.9, "centre_eV": -4.17, "lower_mark_eV": -6.1, "upper_mark_eV": -1.9}, "O 2p": {"electrons_per_atom": 5.1, "centre_eV": -3.44, "lower_mark_eV": -5.9, "upper_mark_eV": -1.1}}, "shares_within_0.3_eV_of_the_valence_band_top_percent": {"O 2p": 64, "Ni 3d": 25, "Ti 3d": 7, "Zn 3d": 2, "the rest": 2}, "shares_within_0.3_eV_of_the_conduction_band_bottom_percent": {"Ti 3d": 81, "O 2p": 10, "the rest": 8}, "shares_of_the_highest_filled_state_percent": {"O 2p": 70, "Ni 3d": 23, "Ti 3d": 5, "Zn 3d": 1, "the rest": 1}, "shares_of_the_lowest_empty_state_percent": {"Ti 3d": 81, "O 2p": 5, "Ni 3d": 1, "the rest": 13}}, "structure": {"cell": {"a": 5.895, "b": 5.98, "c": 8.424}, "sites": [["Zn", "4e", 0, 0.25, 0.6353], ["Ni", "4c", 0.25, 0.25, 0.25], ["Ti", "4a", 0, 0, 0], ["O", "8h", 0, 0.0142, 0.2296], ["O", "8i", 0.224, 0.25, 0.0005]], "relaxed_in": "r²SCAN+U (U = 2.4 eV on Ni and 1.4 eV on Ti)", "starting_structure": "a calculated one from the Alexandria database"}, "ground_state": {"method": "r²SCAN+U", "program": "our DFT code", "energy_above_hull_meV_per_atom": 18, "magnetic_order": "antiferromagnetic"}, "notes_on_the_results": {"notes": ["The remaining notes are on the crystal's structure and ground state.", "The crystal lies 18 meV per atom above another structure of this formula, one built by analogy with a form of ZnNiGeO₄, in space group P4_122."]}, "run_times": {"this_property": ["Our DFT code, r²SCAN+U single point with density of states (28 atoms, 75 k-points, 700-point k-mesh for the density of states, spin-polarised): 2.2 min on 16 vCPUs (AMD EPYC)."]}}